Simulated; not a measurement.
{"step": "Ir(CH2CHCHCH2)(Cp)* → Ir(cyclo[CCHCHCHCH])(CH2CHCHCH2)* + H*", "covered_by": "NH*, 9 in the cell, or 5.6 a nm²", "abbreviations": {"Cp": "cyclopentadienyl, C5H5"}, "face": "Ir(111)", "about": "Part of a network of reactions for the thermal atomic layer deposition of Ir on itself. The slab was cut from the crystal at rev-vdW-DF2's lattice (a = 3.859 Å), and is 11.1 Å thick, with its lowest 67% of atoms held. In rev-vdW-DF2's tests of this slab with Cl, CO and an adatom, a finer k-mesh than the energies' moved an energy of adsorption by up to 0.02 eV (1.0%), a wider cell (where the site was the same) by 0.05 eV (2.3%), and more held layers by 0.06 eV (2.9%), where the percentages are of those energies' mean size.", "method": "Plane-wave PAW DFT in our DFT code. rev-vdW-DF2 made the structures and vibrations, from starts that learned potentials proposed, and r²SCAN+rVV10, optB88-vdW and RPBE are single points on those structures. optB88-vdW is close kin to rev-vdW-DF2, so their agreement shows little. RPBE has no dispersion, so it binds large fragments too weakly, to the slab and to each other. A star marks what is adsorbed. Energies are electronic, with no zero-point energy unless they say so. PET-MAD ran with D3 dispersion. The slab is Ir150, with its lowest 100 atoms held, in a cell of 1.61 nm² by 30 Å, with a dipole correction. Its k-mesh is 2×2 shifted for structures and 3×3 shifted for energies, which are extrapolated from a Gaussian smearing of 0.2 eV. Each energy had a search for lower electronic states. rev-vdW-DF2's also tested for a magnet, and the other methods have spin only where it found one. In a bond or a structure the slab's atoms are marked (s) and the layer's (l), and z is from the slab's highest atom under the layer alone. Atoms count as bonded within 1.22 times the sum of their covalent radii plus 0.1 Å, and hollows of different stacking aren't told apart. Wavenumbers are with the slab held still, so by the reduced mass the stretch of a bond to one of its atoms is too low, by up to about half where that atom is much the lighter. The layer is held still too, so the stretch of a heavy atom's bond to one of its light atoms can be several times too low. The layer's copies are spectators, and whatever the equation names is added to them. Every structure has that same count, which stay whole on the slab but are arranged anew, and its energy is taken against the layer alone, as its own search arranged it, which needn't be the lowest way. What is added can squeeze the spectators into the rest of a small cell, which can cost more than on a wide face at this coverage. Only a metal atom that is added, bare or in a complex, may bond to spectators, and not if one of its ligands is their like. Any other bond to one counts as another species, and so as another step. Whether such a layer would form, or last at a process's temperature, isn't tested here. Each reactant and product is at its lowest found, in a cell of its own with the whole layer. But Ir(CH2CHCHCH2)(Cp)* was sought by landing the free molecule, so a lower form may lie behind a barrier. A path may pass through such a form, and the values still count from the given one.", "the_layer_alone_in_rev-vdW-DF2": {"copies_by_their_bonds": {"N to 3 Ir": 9}}, "search": "The learned potential PET-MAD began 18 scans and 40 guesses with the bonds half made, tried tops in 64 further arrangements of the spectators, and refined the lowest. DFT tried 3 of its lowest paths, and a lower one may exist. Moves between sites, of the spectators too, are taken to be faster than the step.", "known_errors": ["Against 15 barriers of small molecules on Ru, Rh, Ir and NiAl, derived from measurements (three are those of functionals that match molecular beams, one of them RPBE), the mean absolute error was 0.41 eV (46% of the mean size) in rev-vdW-DF2, 0.50 (55%) in r²SCAN+rVV10, 0.35 (39%) in optB88-vdW and 0.16 (18%) in RPBE. On average rev-vdW-DF2 put the 7 from the gas 0.56 eV (77%) too low, the 5 splittings on the surface 0.29 eV (31%) too low and the 3 recombinations 0.28 eV (22%) too high. In rev-vdW-DF2, 29 differences between them of over 0.2 eV (0.87 on average) were 58% off, and 86% had the right sign. So rev-vdW-DF2 missed our pass mark (0.2 eV and 25%, with differences under 50% off and 85% right in sign). RPBE met it. Trends between faces are barely tested. No measured case had a halogen, a precursor or a large ligand, or was on Mo or a silicide.", "In all 26 whole reactions that were checked against tabulated enthalpies (of metal halides, carbonyls and RuO₄), all four methods put the way from the gaseous precursor to the film too far uphill, by a mean 1.6 to 1.9 eV a molecule (47% to 57% of the mean size). Their spread doesn't show this error, and how it's shared among the steps is unknown.", "That check is of clean faces. Among spectators only two values were checked, water's binding among O on Ru and CO's barrier to burning among O on Rh (with 0.44 of a layer, against the measured 0.5), and the mean absolute error was 0.18 eV (20% of the mean size) in rev-vdW-DF2, 0.33 (37%) in r²SCAN+rVV10, 0.18 (21%) in optB88-vdW and 0.27 (30%) in RPBE. These are too few for a pass.", "A lower arrangement may exist. A fragment that is no step's reactant has seldom had such a start.", "Of 161 random states and tops on covered faces, a search twice as long from another seed found one lower by over 0.1 eV for 29 (18%), by 1.12 eV at most, and only a higher one for 25. It found one for 1 of the 2 that had none.", "In 14 random cases with no spin in the narrower cells, VASP's r²SCAN+rVV10 gave the saddles' heights over their two ends within 0.008 eV of this program's on average (1.0% of their mean size), and 0.04 eV at worst."], "outcome": "The top is a saddle that was converged on DFT's forces, with a negative curvature along its mode. DFT relaxations from its two sides gave the structures before and after it. Those could stop at 0.05 eV/Å, so either may be a shelf and no true minimum.", "top_above_the_reactants_eV": {"covered": {"r²SCAN+rVV10": 0.51, "optB88-vdW": 0.78, "RPBE": 1.21}}, "top_above_the_free_molecule_eV": {"covered": {"r²SCAN+rVV10": -0.57, "optB88-vdW": -0.27, "RPBE": 1.36, "signs": "differ, but only by RPBE's"}}, "rates": {"about": "By transition-state theory, at kT/h over the highest in free energy of the top and the two sides, with no tunnelling, diffusion or count of equivalent paths. Where two fragments meet, a constant is per site, and is to be multiplied by both coverages. The adsorbate's atoms vibrate harmonically on a rigid slab, with imaginary modes and those under 50 cm⁻¹ raised to that, which understates the entropy of what is loosely bound. They leave out the layer's own vibrations and the entropy of its arrangements. The products apart have no energy here, so no rise to them is counted.", "°C": [200, 300, 400], "forward": {"rev-vdW-DF2_zero_point_change_to_the_top_eV": -0.18, "rev-vdW-DF2_prefactor_over_the_top_at_300_°C_per_s": "1.1e+12", "log10_rate_constant_per_s": {"rev-vdW-DF2": [6.8, 7.8, 8.5], "r²SCAN+rVV10": [8.5, 9.2, 9.6], "optB88-vdW": [5.6, 6.7, 7.6], "RPBE": [1.0, 3.0, 4.4], "range": [7.5, 6.2, 5.2], "range_without_RPBE": [2.9, 2.5, 2.0]}}, "from_the_gas": {"about": "Of an ideal gas that is trapped at every collision, and then either leaves or takes this step, on 15 sites a nm². It assumes a free way to where the path begins, which may be a ready hole in the layer, so the real chance may be orders of magnitude lower.", "collisions_per_site_and_s_at_10_Pa": [4600.0, 4200.0, 3800.0], "log10_chance_per_collision_if_the_way_in_is_free": {"rev-vdW-DF2": [-1.8, -2.3, -2.6], "r²SCAN+rVV10": [0.0, -0.1, -0.3], "optB88-vdW": [-1.3, -1.9, -2.3], "RPBE": [-18.7, -16.3, -14.5], "range": [18.7, 16.2, 14.2], "range_without_RPBE": [1.8, 2.2, 2.3]}}}, "in_rev-vdW-DF2": {"apart": {"Ir(CH2CHCHCH2)(Cp)*": "it lies clear of the slab"}, "along_the_path": {"before": {"eV_against_the_top_on_the_structures_mesh": -0.03, "parting_C14–H15_Å": 1.22, "bonded": "C to 1 Ir; H to 1 Ir"}, "top": {"eV_against_the_top_on_the_structures_mesh": 0.0, "parting_C14–H15_Å": 1.42, "bonded": "C to 1 Ir; H to 1 Ir"}, "after": {"eV_against_the_top_on_the_structures_mesh": -0.57, "parting_C14–H15_Å": 2.66, "bonded": "C to 1 Ir; H to 1 Ir"}}, "at_the_top": {"bonds_to_the_slab_Å": {"C14–Ir(s)": [2.12], "H15–Ir(s)": [1.71]}, "own_bonds_Å": {"Ir1–C2": 2.14, "Ir1–C5": 2.13, "C2–C5": 1.45, "Ir1–C7": 2.13, "C5–C7": 1.43, "Ir1–C9": 2.15, "C7–C9": 1.44, "Ir1–C12": 2.25, "Ir1–C14": 2.33, "C12–C14": 1.45, "Ir1–C16": 2.2, "C14–C16": 1.45, "Ir1–C18": 2.19, "C16–C18": 1.44, "Ir1–C20": 2.19, "C12–C20": 1.44, "C18–C20": 1.44}, "bader_charge_e": -0.09, "bader_charges_e": {"Ir1": 0.54, "C2": -0.1, "C5": -0.1, "C7": -0.12, "C9": -0.13, "C12": -0.09, "C14": -0.19, "C16": -0.11, "C18": -0.12, "C20": -0.12}, "work_function_eV": {"the_layer_alone": 3.59, "with_it": 3.64}, "wavenumbers_cm-1": "544i 29 39 62 67 74 133 147 221 228 324 344 360 404 411 430 482 494 538 581 586 675 781 798 800 808 820 825 867 871 881 909 934 954 959 977 1001 1016 1033 1042 1088 1142 1159 1168 1267 1306 1347 1354 1362 1401 1437 1454 1520 2987 3003 3005 3056 3060 3080 3125 3135 3139 3152", "to_the_nearest_spectators_Å": ["H17–H(l) 2.30", "H13–H(l) 2.32", "C12–H(l) 2.60"], "structure_Å": "Ir1 0.00 0.00 3.90; C2 -0.01 1.29 5.60; H3 -0.95 1.26 6.16; H4 0.87 1.28 6.24; C5 0.08 2.07 4.38; H6 0.94 2.69 4.12; C7 -0.97 1.84 3.43; H8 -0.89 2.26 2.42; C9 -1.96 0.87 3.80; H10 -2.45 0.92 4.78; H11 -2.61 0.51 2.99; C12 1.84 -0.89 2.96; H13 2.71 -0.32 2.62; C14 0.74 -1.29 2.11; H15 0.17 -0.24 1.35; C16 -0.19 -1.99 2.98; H17 -1.13 -2.41 2.64; C18 0.38 -2.13 4.29; H19 -0.05 -2.67 5.12; C20 1.63 -1.41 4.28; H21 2.31 -1.31 5.12; Ir(s) 0.64 -1.17 -0.01; H(l) -3.34 -1.98 2.15; H(l) 3.37 1.85 2.16; H(l) 3.48 -2.75 2.15"}}, "notes": ["Ir(CH2CHCHCH2)(Cp)* is bound differently on the clean face (C to 1 Ir), so the two faces' values are of unlike states.", "In RPBE the reactant lies above the free molecule at this structure, so barriers and rates from that state mean little there."], "doubts": ["The barrier to getting through the layer from the gas has no estimate here, and may be what limits this step."], "run_times": ["a search for a fragment's layers with the learned potential PET-MAD (200 atoms): 5,851 s on 16 vCPUs (AMD EPYC).", "anneals by molecular dynamics, and relaxations with a learned potential, and not DFT (168 atoms): 184 s on one shared H100.", "relaxations with a learned potential, and not DFT (168 atoms): 2 s on one shared H100.", "rev-vdW-DF2 relaxation of a slab in our DFT code, 5 runs (168 atoms): 214 to 295 s each on 16 vCPUs (AMD EPYC).", "a run of our DFT code that needed more memory, 3 runs (168 to 189 atoms): 270 to 373 s each on 16 vCPUs (AMD EPYC, Intel Xeon).", "rev-vdW-DF2 single point on a slab in our DFT code, with a search for lower electronic states, 3 runs (168 to 189 atoms): 733 to 1,170 s each on 32 vCPUs (AMD EPYC).", "a search for a fragment's poses with the learned potential PET-MAD (171 atoms): 1,483 s on 16 vCPUs (Intel Xeon).", "a search for a step's saddles with the learned potential PET-MAD, 2 runs (171 to 189 atoms): 2,338 to 3,348 s each on 16 vCPUs (AMD EPYC, Intel Xeon).", "a search for a fragment's poses among spectators with the learned potential PET-MAD (189 atoms): 573 s on 16 vCPUs (Intel Xeon).", "rev-vdW-DF2 search for a saddle and its ends in our DFT code, with the learned potential PET-MAD choosing the steps (189 atoms): 3,741 s on 16 vCPUs (Intel Xeon).", "r²SCAN+rVV10 single point on a slab in our DFT code, with a search for lower electronic states, 2 runs (168 to 189 atoms): 834 to 1,033 s each on 16 vCPUs (AMD EPYC).", "optB88-vdW single point on a slab in our DFT code, with a search for lower electronic states, 2 runs (168 to 189 atoms): 304 to 1,169 s each on 16 vCPUs (AMD EPYC, Intel Xeon).", "RPBE single point on a slab in our DFT code, with a search for lower electronic states, 2 runs (168 to 189 atoms): 168 to 227 s each on 16 vCPUs (AMD EPYC).", "rev-vdW-DF2 single point on a slab in our DFT code, with a search for lower electronic states (168 atoms): 190 s on 16 vCPUs (Intel Xeon).", "rev-vdW-DF2 force constants of an adsorbate by finite differences in our DFT code, 4 runs (189 atoms): 1,689 to 4,223 s each on 16 vCPUs (AMD EPYC, Intel Xeon)."]}